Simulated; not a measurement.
{"material": "β-Al₁.₂₅In₀.₂₅Ga₀.₅O₃/β-AlGaO₃ on β-Ga₂O₃(−201)", "family": "junctions of β-Ga₂O₃'s alloys", "design": {"substrate": "beta-Ga2O3", "face": "-201", "first": "beta-Al1.25In0.25Ga0.5O3", "second": "beta-AlGaO3"}, "junction": "β-Al₁.₂₅In₀.₂₅Ga₀.₅O₃/β-AlGaO₃ on β-Ga₂O₃(−201)", "structure": "β-gallia", "substrate": "β-Ga₂O₃", "face": "(−201)", "method": {"program": "dft", "version": "0.2.0 for most permittivities and relaxations of superlattices", "settings": "PAW at 520 eV. Each layer is relaxed in r²SCAN as a strained bulk crystal. Its band edges are those of a dielectric-dependent hybrid, which is PBE0 with its share of exact exchange set once to the inverse of the layer's electronic permittivity in r²SCAN. r²SCAN adds the shifts from a finer k-mesh and from spin–orbit coupling. The potentials at the atoms of an r²SCAN superlattice line up the two layers, whose middles are held while the interfaces relax, and the barriers are the mean of its two interfaces'."}, "check_against_measurements": {"summary": "The barrier for electrons was compared with 10 measured junctions of β-(Al,Ga)₂O₃ on β-Ga₂O₃ (Bhuiyan et al., 2020, 2021 and 2023; Wakabayashi et al., 2018), each a valence offset from photoemission plus measured gaps, with up to 52% Al, which was rounded to eighths. Its mean error was 0.07 eV in a value and 0.12 eV in a change between two junctions, but nine of the ten come from one laboratory and are uncertain by 0.15 to 0.2 eV, and four are on (100), which isn't offered here since its calculated value depends by up to 0.2 eV on where the alloy's cell is cut. The barrier for holes, on which the type of alignment rests, failed its check, and the face's effect, alloys with In or more Al, other substrates and the gaps are unchecked.", "properties": {"barrier for electrons": {"bar": "met", "least_change_taken_as_resolved": "0.2 eV"}}, "failed": {"barrier for holes": "an error in a change of 0.133 eV, against a bar of 0.06 and 0.125 for predicting no change"}}, "warnings": "An alloy is one small ordered cell, the interfaces are undoped, and the atoms don't vibrate. Whether a layer could be grown, or would relax its strain, separate or take another structure, is untested.", "definitions": "The barrier for electrons is the second layer's conduction edge less the first's, and that for holes is the first's valence edge less the second's. Of the four methods, the last is the result, and the only one that the check against measurements speaks of. The substrate only sets the lattice in the plane. Strain is positive under tension, against a lattice that in an alloy is interpolated linearly between calculated ones.", "barriers_from_the_first_layer_into_the_second_eV": {"r²SCAN": {"electrons": 0.009, "holes": 0.118}, "HSE06": {"electrons": 0.041, "holes": 0.112}, "dielectric-dependent hybrid": {"electrons": 0.03, "holes": 0.065}, "that hybrid with spin–orbit coupling": {"electrons": 0.03, "holes": 0.066}}, "calculated_alignment": "between straddling and staggered, as one barrier is under 0.1 eV", "layers": [{"material": "β-Al₁.₂₅In₀.₂₅Ga₀.₅O₃", "is_an_ordered_model_of_an_alloy": true, "strains_along_the_cell_vectors_in_the_plane_percent": [0.58, 1.13], "principal_strains_in_the_plane_percent": [0.58, 1.13], "strain_along_the_growth_percent": -0.6, "mean_bonds_A": {"In–O": 2.133, "Al–O": 1.959, "Al–O in tetrahedra": 1.786, "Ga–O in tetrahedra": 1.841}, "electronic_permittivity_r2scan": 3.32, "share_of_exact_exchange": 0.302, "orbitals_of_the_edges_r2scan": {"valence": {"O 2p": 0.978, "Al 3p": 0.013}, "conduction": {"O 2s": 0.278, "O 2p": 0.112, "In 5s": 0.177, "In 5p": 0.006, "Al 3s": 0.158, "Al 3p": 0.015, "Ga 4s": 0.25}}, "gap_eV": {"r²SCAN": 3.594, "HSE06": 4.688, "dielectric-dependent hybrid": 5.958, "that hybrid with spin–orbit coupling": 5.958}, "structure_before_relaxing_A": {"symbols": ["O", "O", "O", "O", "O", "O", "O", "O", "O", "O", "O", "O", "In", "Al", "Al", "Al", "Al", "Ga", "Al", "Ga"], "cell": [[14.736743, 0.0, 0.0], [0.0, 3.039, 0.0], [3.374731, 0.0, 4.610527]], "positions": [[3.281773, 0.0, 1.000484], [10.650145, 1.5195, 1.000484], [13.047622, 0.0, 1.014316], [5.67925, 1.5195, 1.014316], [8.203728, 0.0, 1.22179], [15.5721, 1.5195, 1.22179], [9.907746, 0.0, 3.388737], [2.539374, 1.5195, 3.388737], [5.063853, 0.0, 3.596211], [12.432225, 1.5195, 3.596211], [14.829701, 0.0, 3.610043], [7.461329, 1.5195, 3.610043], [5.030741, 0.0, 0.027663], [12.399113, 1.5195, 0.027663], [13.080733, 0.0, 4.582864], [5.712362, 1.5195, 4.582864], [14.709708, 0.0, 1.775053], [7.341336, 1.5195, 1.775053], [3.401766, 0.0, 2.835474], [10.770138, 1.5195, 2.835474]]}, "structure_after_relaxing_A": {"symbols": ["O", "O", "O", "O", "O", "O", "O", "O", "O", "O", "O", "O", "In", "Al", "Al", "Al", "Al", "Ga", "Al", "Ga"], "cell": [[14.736743, 0.0, 0.0], [0.0, 3.039, 0.0], [3.447708, 0.0, 4.60645]], "positions": [[3.0753, 0.0, 1.084934], [10.786564, 1.5195, 0.924691], [13.107304, 0.0, 0.940827], [5.779257, 1.5195, 1.164332], [8.39923, 0.0, 1.19437], [15.461669, 1.5195, 1.250026], [10.146071, 0.0, 3.333217], [2.551399, 1.5195, 3.383127], [4.890428, 0.0, 3.708285], [12.624684, 1.5195, 3.63986], [14.911138, 0.0, 3.560361], [7.292937, 1.5195, 3.579047], [4.986495, 0.0, 0.007771], [12.436574, 1.5195, -0.031652], [13.289766, 0.0, 4.57305], [5.584055, 1.5195, 4.620743], [14.695327, 0.0, 1.755765], [7.491988, 1.5195, 1.723781], [3.319764, 0.0, 2.875812], [11.014566, 1.5195, 2.776159]]}}, {"material": "β-AlGaO₃", "is_an_ordered_model_of_an_alloy": true, "strains_along_the_cell_vectors_in_the_plane_percent": [1.9, 2.19], "principal_strains_in_the_plane_percent": [1.9, 2.19], "strain_along_the_growth_percent": -1.43, "mean_bonds_A": {"Al–O": 1.955, "Ga–O in tetrahedra": 1.854}, "electronic_permittivity_r2scan": 3.38, "share_of_exact_exchange": 0.296, "orbitals_of_the_edges_r2scan": {"valence": {"O 2p": 0.984, "Ga 3d": 0.009}, "conduction": {"O 2s": 0.307, "O 2p": 0.055, "Al 3s": 0.213, "Ga 4s": 0.422}}, "gap_eV": {"r²SCAN": 3.721, "HSE06": 4.841, "dielectric-dependent hybrid": 6.053, "that hybrid with spin–orbit coupling": 6.054}, "structure_before_relaxing_A": {"symbols": ["O", "O", "O", "O", "O", "O", "O", "O", "O", "O", "O", "O", "Al", "Al", "Al", "Al", "Ga", "Ga", "Ga", "Ga"], "cell": [[14.736743, 0.0, 0.0], [0.0, 3.039, 0.0], [3.330335, 0.0, 4.558076]], "positions": [[3.272139, 0.0, 0.989102], [10.640511, 1.5195, 0.989102], [13.037854, 0.0, 1.002777], [5.669483, 1.5195, 1.002777], [8.191964, 0.0, 1.20789], [15.560335, 1.5195, 1.20789], [9.875115, 0.0, 3.350186], [2.506743, 1.5195, 3.350186], [5.029224, 0.0, 3.555299], [12.397596, 1.5195, 3.555299], [14.794939, 0.0, 3.568973], [7.426567, 1.5195, 3.568973], [5.030475, 0.0, 0.027348], [12.398847, 1.5195, 0.027348], [13.036604, 0.0, 4.530727], [5.668232, 1.5195, 4.530727], [14.692616, 0.0, 1.754859], [7.324244, 1.5195, 1.754859], [3.374463, 0.0, 2.803217], [10.742835, 1.5195, 2.803217]]}, "structure_after_relaxing_A": {"symbols": ["O", "O", "O", "O", "O", "O", "O", "O", "O", "O", "O", "O", "Al", "Al", "Al", "Al", "Ga", "Ga", "Ga", "Ga"], "cell": [[14.736743, 0.0, 0.0], [0.0, 3.039, 0.0], [3.449676, 0.0, 4.547527]], "positions": [[3.325463, -0.0, 0.968839], [10.693835, 1.5195, 0.968839], [13.058429, -0.0, 0.946653], [5.690057, 1.5195, 0.946653], [8.270512, -0.0, 1.162664], [15.638884, 1.5195, 1.162664], [9.915907, -0.0, 3.384862], [2.547535, 1.5195, 3.384862], [5.12799, -0.0, 3.600874], [12.496362, 1.5195, 3.600874], [14.860956, -0.0, 3.578687], [7.492584, 1.5195, 3.578687], [5.008453, -0.0, 0.016292], [12.376825, 1.5195, 0.016292], [13.177966, -0.0, 4.531235], [5.809594, 1.5195, 4.531235], [14.737211, -0.0, 1.708095], [7.368839, 1.5195, 1.708095], [3.449208, -0.0, 2.839431], [10.81758, 1.5195, 2.839431]]}}], "superlattice": {"thicknesses_A": {"β-Al₁.₂₅In₀.₂₅Ga₀.₅O₃": 13.8, "β-AlGaO₃": 13.6}, "atoms_held": [1, 4, 7, 10, 13, 16, 19, 22, 25, 28, 31, 34, 37, 40, 43, 46, 49, 52, 55, 58, 61, 64, 67, 70, 73, 76, 79, 82, 85, 88, 91, 94, 97, 100, 103, 106, 109, 112, 115, 118], "structure_before_relaxing_A": {"symbols": ["O", "O", "O", "O", "O", "O", "O", "O", "O", "O", "O", "O", "O", "O", "O", "O", "O", "O", "O", "O", "O", "O", "O", "O", "O", "O", "O", "O", "O", "O", "O", "O", "O", "O", "O", "O", "In", "In", "In", "Al", "Al", "Al", "Al", "Al", "Al", "Al", "Al", "Al", "Al", "Al", "Al", "Ga", "Ga", "Ga", "Al", "Al", "Al", "Ga", "Ga", "Ga", "O", "O", "O", "O", "O", "O", "O", "O", "O", "O", "O", "O", "O", "O", "O", "O", "O", "O", "O", "O", "O", "O", "O", "O", "O", "O", "O", "O", "O", "O", "O", "O", "O", "O", "O", "O", "Al", "Al", "Al", "Al", "Al", "Al", "Al", "Al", "Al", "Al", "Al", "Al", "Ga", "Ga", "Ga", "Ga", "Ga", "Ga", "Ga", "Ga", "Ga", "Ga", "Ga", "Ga"], "cell": [[14.736743, 0.0, 0.0], [0.0, 3.039, 0.0], [5.955409, 0.0, 27.461931]], "positions": [[3.0753, 0.0, 1.084934], [6.523008, 0.0, 5.691384], [9.970716, 0.0, 10.297834], [10.786564, 1.5195, 0.924691], [14.234272, 1.5195, 5.531141], [2.945237, 1.5195, 10.137591], [13.107304, 0.0, 0.940827], [1.818269, 0.0, 5.547277], [5.265977, 0.0, 10.153727], [5.779257, 1.5195, 1.164332], [9.226965, 1.5195, 5.770782], [12.674673, 1.5195, 10.377232], [8.39923, 0.0, 1.19437], [11.846938, 0.0, 5.80082], [15.294646, 0.0, 10.40727], [0.724926, 1.5195, 1.250026], [4.172634, 1.5195, 5.856476], [7.620342, 1.5195, 10.462926], [10.146071, 0.0, 3.333217], [13.593779, 0.0, 7.939667], [17.041487, 0.0, 12.546117], [2.551399, 1.5195, 3.383127], [5.999107, 1.5195, 7.989577], [9.446815, 1.5195, 12.596027], [4.890428, 0.0, 3.708285], [8.338136, 0.0, 8.314735], [11.785844, 0.0, 12.921185], [12.624684, 1.5195, 3.63986], [16.072392, 1.5195, 8.24631], [4.783357, 1.5195, 12.85276], [14.911138, 0.0, 3.560361], [3.622103, 0.0, 8.166811], [7.069811, 0.0, 12.773261], [7.292937, 1.5195, 3.579047], [10.740645, 1.5195, 8.185497], [14.188353, 1.5195, 12.791947], [4.986495, 0.0, 0.007771], [8.434203, 0.0, 4.614221], [11.881911, 0.0, 9.220671], [18.391983, 1.5195, 27.430279], [1.147539, 1.5195, 4.574798], [4.595247, 1.5195, 9.181248], [13.289766, 0.0, 4.57305], [2.000731, 0.0, 9.1795], [5.448439, 0.0, 13.78595], [5.584055, 1.5195, 4.620743], [9.031763, 1.5195, 9.227193], [12.479471, 1.5195, 13.833643], [14.695327, 0.0, 1.755765], [3.406292, 0.0, 6.362215], [6.854, 0.0, 10.968665], [7.491988, 1.5195, 1.723781], [10.939696, 1.5195, 6.330231], [14.387404, 1.5195, 10.936681], [3.319764, 0.0, 2.875812], [6.767472, 0.0, 7.482262], [10.21518, 0.0, 12.088712], [11.014566, 1.5195, 2.776159], [14.462274, 1.5195, 7.382609], [3.173239, 1.5195, 11.989059], [13.668587, 0.0, 14.788189], [17.118263, 0.0, 19.335716], [5.831196, 0.0, 23.883243], [6.300216, 1.5195, 14.788189], [9.749892, 1.5195, 19.335716], [13.199568, 1.5195, 23.883243], [8.66481, 0.0, 14.766003], [12.114486, 0.0, 19.31353], [15.564162, 0.0, 23.861057], [16.033181, 1.5195, 14.766003], [4.746114, 1.5195, 19.31353], [8.19579, 1.5195, 23.861057], [3.876893, 0.0, 14.982014], [7.326569, 0.0, 19.529541], [10.776245, 0.0, 24.077068], [11.245265, 1.5195, 14.982014], [14.694941, 1.5195, 19.529541], [18.144617, 1.5195, 24.077068], [5.522288, 0.0, 17.204212], [8.971964, 0.0, 21.751739], [12.42164, 0.0, 26.299266], [12.890659, 1.5195, 17.204212], [16.340335, 1.5195, 21.751739], [19.790011, 1.5195, 26.299266], [15.471114, 0.0, 17.420224], [18.92079, 0.0, 21.967751], [7.633723, 0.0, 26.515278], [8.102743, 1.5195, 17.420224], [11.552419, 1.5195, 21.967751], [15.002095, 1.5195, 26.515278], [10.467337, 0.0, 17.398037], [13.917013, 0.0, 21.945564], [17.366689, 0.0, 26.493091], [17.835708, 1.5195, 17.398037], [6.548641, 1.5195, 21.945564], [9.998317, 1.5195, 26.493091], [15.351577, 0.0, 13.835642], [4.06451, 0.0, 18.383169], [7.514186, 0.0, 22.930696], [7.983206, 1.5195, 13.835642], [11.432882, 1.5195, 18.383169], [14.882558, 1.5195, 22.930696], [8.784347, 0.0, 18.350585], [12.234023, 0.0, 22.898112], [15.683699, 0.0, 27.445639], [16.152718, 1.5195, 18.350585], [19.602394, 1.5195, 22.898112], [8.315327, 1.5195, 27.445639], [10.343592, 0.0, 15.527445], [13.793268, 0.0, 20.074972], [17.242944, 0.0, 24.622499], [17.711963, 1.5195, 15.527445], [6.424896, 1.5195, 20.074972], [9.874572, 1.5195, 24.622499], [13.792332, 0.0, 16.658781], [17.242008, 0.0, 21.206308], [5.954941, 0.0, 25.753835], [6.423961, 1.5195, 16.658781], [9.873637, 1.5195, 21.206308], [13.323313, 1.5195, 25.753835]]}, "structure_after_relaxing_A": {"symbols": ["O", "O", "O", "O", "O", "O", "O", "O", "O", "O", "O", "O", "O", "O", "O", "O", "O", "O", "O", "O", "O", "O", "O", "O", "O", "O", "O", "O", "O", "O", "O", "O", "O", "O", "O", "O", "In", "In", "In", "Al", "Al", "Al", "Al", "Al", "Al", "Al", "Al", "Al", "Al", "Al", "Al", "Ga", "Ga", "Ga", "Al", "Al", "Al", "Ga", "Ga", "Ga", "O", "O", "O", "O", "O", "O", "O", "O", "O", "O", "O", "O", "O", "O", "O", "O", "O", "O", "O", "O", "O", "O", "O", "O", "O", "O", "O", "O", "O", "O", "O", "O", "O", "O", "O", "O", "Al", "Al", "Al", "Al", "Al", "Al", "Al", "Al", "Al", "Al", "Al", "Al", "Ga", "Ga", "Ga", "Ga", "Ga", "Ga", "Ga", "Ga", "Ga", "Ga", "Ga", "Ga"], "cell": [[14.736743, 0.0, 0.0], [0.0, 3.039, 0.0], [5.955409, 0.0, 27.461931]], "positions": [[3.103874, -0.0, 1.122355], [6.523008, 0.0, 5.691384], [9.981686, -0.0, 10.307519], [10.785426, 1.5195, 0.964269], [14.234272, 1.5195, 5.531141], [2.93084, 1.5195, 10.181255], [13.115752, -0.0, 0.984798], [1.818269, 0.0, 5.547277], [5.275578, 0.0, 10.138895], [5.769681, 1.5195, 1.165915], [9.226965, 1.5195, 5.770782], [12.716837, 1.5195, 10.393569], [8.392812, -0.0, 1.220217], [11.846938, 0.0, 5.80082], [15.297766, 0.0, 10.374551], [0.736965, 1.5195, 1.258689], [4.172634, 1.5195, 5.856476], [7.628268, 1.5195, 10.475986], [10.148986, -0.0, 3.353876], [13.593779, 0.0, 7.939667], [16.811967, -0.0, 12.626134], [2.558442, 1.5195, 3.392522], [5.999107, 1.5195, 7.989577], [9.4577, 1.5195, 12.620862], [4.90586, -0.0, 3.721597], [8.338136, 0.0, 8.314735], [11.877737, 0.0, 12.848819], [12.635589, 1.5195, 3.648385], [16.072392, 1.5195, 8.24631], [4.651724, 1.5195, 12.841339], [14.920674, -0.0, 3.569291], [3.622103, 0.0, 8.166811], [6.995625, -0.0, 12.774478], [7.290495, 1.5195, 3.586929], [10.740645, 1.5195, 8.185497], [14.390067, 1.5195, 12.833852], [4.994339, 0.0, -0.004479], [8.434203, 0.0, 4.614221], [11.899579, -0.0, 9.243269], [18.395565, 1.5195, 27.486701], [1.147539, 1.5195, 4.574798], [4.595219, 1.5195, 9.205476], [13.293716, -0.0, 4.587131], [2.000731, 0.0, 9.1795], [5.337017, -0.0, 13.771959], [5.594217, 1.5195, 4.638185], [9.031763, 1.5195, 9.227193], [12.632935, 1.5195, 13.731829], [14.707119, -0.0, 1.775885], [3.406292, 0.0, 6.362215], [6.847243, 0.0, 10.962555], [7.478545, 1.5195, 1.736059], [10.939696, 1.5195, 6.330231], [14.43672, 1.5195, 10.967386], [3.338454, -0.0, 2.909024], [6.767472, 0.0, 7.482262], [10.243445, 0.0, 12.100583], [11.017697, 1.5195, 2.810071], [14.462274, 1.5195, 7.382609], [2.984085, 1.5195, 12.064269], [13.639424, 0.0, 14.746315], [17.118263, 0.0, 19.335716], [5.820894, 0.0, 23.872202], [6.300366, 1.5195, 14.75421], [9.749892, 1.5195, 19.335716], [13.212874, 1.5195, 23.840155], [8.654521, 0.0, 14.720521], [12.114486, 0.0, 19.31353], [15.551848, -0.0, 23.877052], [16.031897, 1.5195, 14.754501], [4.746114, 1.5195, 19.31353], [8.163726, 1.5195, 23.844565], [3.880258, 0.0, 14.961872], [7.326569, 0.0, 19.529541], [10.779199, -0.0, 24.112345], [11.232129, 1.5195, 14.988853], [14.694941, 1.5195, 19.529541], [18.132823, 1.5195, 24.062166], [5.522651, 0.0, 17.191854], [8.971964, 0.0, 21.751739], [12.664032, 0.0, 26.222245], [12.888799, 1.5195, 17.199564], [16.340335, 1.5195, 21.751739], [19.769851, 1.5195, 26.268766], [15.454133, 0.0, 17.408357], [18.92079, 0.0, 21.967751], [7.516797, -0.0, 26.608295], [8.094652, 1.5195, 17.412058], [11.552419, 1.5195, 21.967751], [15.139631, 1.5195, 26.532487], [10.457362, -0.0, 17.393355], [13.917013, 0.0, 21.945564], [17.438969, 0.0, 26.495132], [17.83196, 1.5195, 17.389384], [6.548641, 1.5195, 21.945564], [9.781206, 1.5195, 26.449686], [15.338103, 0.0, 13.827257], [4.06451, 0.0, 18.383169], [7.494053, 0.0, 22.908809], [7.978281, 1.5195, 13.779051], [11.432882, 1.5195, 18.383169], [14.882301, 1.5195, 22.901328], [8.781318, 0.0, 18.338264], [12.234023, 0.0, 22.898112], [15.794763, 0.0, 27.468636], [16.140683, 1.5195, 18.331738], [19.602394, 1.5195, 22.898112], [8.149877, 1.5195, 27.551322], [10.327171, 0.0, 15.512833], [13.793268, 0.0, 20.074972], [17.245149, -0.0, 24.632621], [17.714495, 1.5195, 15.51212], [6.424896, 1.5195, 20.074972], [9.83124, 1.5195, 24.58652], [13.773768, 0.0, 16.619503], [17.242008, 0.0, 21.206308], [5.917174, -0.0, 25.738249], [6.421117, 1.5195, 16.629587], [9.873637, 1.5195, 21.206308], [13.526427, 1.5195, 25.674078]]}}, "run_times": ["r²SCAN relaxation of a strained layer in the DFT code, 2 runs (20 atoms): 27 to 44 s each on 16 vCPUs (AMD EPYC).", "r²SCAN bands and permittivity of a strained layer in the DFT code, 2 runs (20 atoms): 119 to 147 s each on 16 vCPUs (AMD EPYC).", "r²SCAN, HSE06, dielectric-dependent hybrid and spin–orbit levels of a strained layer in the DFT code, 2 runs (20 atoms): 31 to 56 s each on 16 vCPUs (AMD EPYC, Intel Xeon).", "r²SCAN relaxation of the superlattice (120 atoms): 52 s on 16 vCPUs (AMD EPYC)."]}